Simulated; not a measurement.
{"formula": "ZrNi4Ge2", "space_group": "P4_2/mnm", "property": "Bader charges", "method": {"name": "r²SCAN, with Bader's analysis of the density", "program": "our DFT code", "known_error": "In our tests on over 100 crystals, our DFT code's and VASP's mean charges of an element differed by 0.01 e in the median, and by about 0.3 e at most, in perchlorates, where our DFT code's match a calculation with all the electrons."}, "notes": ["A Bader charge is not an oxidation state: in a salt it's usually smaller, and in an alloy it also counts how the atoms share the space.", "Our own script averages the atoms' charges, and gives any maximum of the density on a bond between two like atoms of a non-metal or metalloid to those atoms.", "Electrons between the atoms, as in an electride, count as an atom's unless the density has a maximum there."], "structure": {"cell": {"a": 7.003, "c": 3.758}, "sites": [["Zr", "2a", 0, 0, 0], ["Ni", "8i", 0.1506, 0.5924, 0], ["Ge", "4f", 0.2837, 0.2837, 0]], "relaxed_in": "r²SCAN", "starting_structure": "a calculated one from the Alexandria database"}, "values": {"mean_charges_e": {"Zr": 1.66, "Ni": -0.21, "Ge": -0.42}, "mean_basin_volumes_Å3": {"Zr": 13.9, "Ni": 11.9, "Ge": 15.3}}, "ground_state": {"method": "r²SCAN", "program": "our DFT code", "energy_above_hull_meV_per_atom": 31, "magnetic_order": "none"}, "run_times": {"this_property": ["Our DFT code, r²SCAN single point with Bader charges (14 atoms, 450 k-points): 56 s on 4 vCPUs (AMD EPYC)."]}}